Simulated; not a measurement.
{"fragment": "CH3OH", "formula": "CH4O", "covered_by": "cymene*, 1 in the cell, or 0.6 a nm²", "abbreviations": {"cymene": "p-cymene, C10H14"}, "face": "Ru(10-15)", "about": "Part of a network of reactions for the thermal atomic layer deposition of Ru on itself. The slab was cut from the crystal at rev-vdW-DF2's lattice (a = 2.711, c = 4.276 Å), and is 7.2 Å thick, with its lowest 50% of atoms held. It has narrow (0001) terraces, between steps of both close-packed sorts. In rev-vdW-DF2's tests of this slab with Cl, CO and an adatom, a finer k-mesh than the energies' moved an energy of adsorption by up to 0.01 eV (0.6%), a wider cell (where the site was the same) by 0.01 eV (0.6%), and more held layers by 0.13 eV (7.0%), where the percentages are of those energies' mean size.", "method": "Plane-wave PAW DFT in our DFT code. rev-vdW-DF2 made the structures and vibrations, from starts that learned potentials proposed, and r²SCAN+rVV10, optB88-vdW and RPBE are single points on those structures. optB88-vdW is close kin to rev-vdW-DF2, so their agreement shows little. RPBE has no dispersion, so it binds large fragments too weakly, to the slab and to each other. A star marks what is adsorbed. Energies are electronic, with no zero-point energy unless they say so. PET-MAD ran with D3 dispersion. The slab is Ru100, with its lowest 50 atoms held, in a cell of 1.69 nm² by 25 Å, with a dipole correction. Its k-mesh is 2×2 shifted for structures and 2×2 shifted for energies, which are extrapolated from a Gaussian smearing of 0.2 eV. Each energy had a search for lower electronic states. rev-vdW-DF2's also tested for a magnet, and the other methods have spin only where it found one. In a bond or a structure the slab's atoms are marked (s) and the layer's (l), and z is from the slab's highest atom under the layer alone. Atoms count as bonded within 1.22 times the sum of their covalent radii plus 0.1 Å, and hollows of different stacking aren't told apart. Wavenumbers are with the slab held still, so by the reduced mass the stretch of a bond to one of its atoms is too low, by up to about half where that atom is much the lighter. The layer is held still too, so the stretch of a heavy atom's bond to one of its light atoms can be several times too low. The layer's copies are spectators, and whatever the equation names is added to them. Every structure has that same count, which stay whole on the slab but are arranged anew, and its energy is taken against the layer alone, as its own search arranged it, which needn't be the lowest way. What is added can squeeze the spectators into the rest of a small cell, which can cost more than on a wide face at this coverage. Only a metal atom that is added, bare or in a complex, may bond to spectators, and not if one of its ligands is their like. Any other bond to one counts as another species, and so as another step. Whether such a layer would form, or last at a process's temperature, isn't tested here.", "the_layer_alone_in_rev-vdW-DF2": {"copies_by_their_bonds": {"C to 1 Ru (×5); H to 1 Ru": 1}}, "known_errors": ["Against 9 binding energies of H, O and small molecules on Ru, Rh and Ir, derived from measurements, the mean absolute error was 0.33 eV (29% of the mean size) in rev-vdW-DF2, 0.49 (43%) in r²SCAN+rVV10, 0.33 (29%) in optB88-vdW and 0.29 (25%) in RPBE. In rev-vdW-DF2, all of them were too strong. RPBE's error is mostly that of NH₃ and two alkanes, which it binds too weakly or not at all. In rev-vdW-DF2, 7 differences between them of over 0.2 eV (0.61 on average) were 25% off, and 100% had the right sign. So rev-vdW-DF2 missed our pass mark (0.2 eV and 25%, with differences under 50% off and 85% right in sign). Trends between faces are barely tested. No measured case had a halogen, a precursor or a large ligand, or was on Mo or a compound.", "That check is of clean faces. Among spectators only two values were checked, water's binding among O on Ru and CO's barrier to burning among O on Rh (with 0.44 of a layer, against the measured 0.5), and the mean absolute error was 0.18 eV (20% of the mean size) in rev-vdW-DF2, 0.33 (37%) in r²SCAN+rVV10, 0.18 (21%) in optB88-vdW and 0.27 (30%) in RPBE. These are too few for a pass.", "A lower arrangement may exist. A fragment that is no step's reactant has seldom had such a start.", "Of 161 random states and tops on covered faces, a search twice as long from another seed found one lower by over 0.1 eV for 29 (18%), by 1.12 eV at most, and only a higher one for 25. It found one for 1 of the 2 that had none.", "In 14 random cases with no spin in the narrower cells, VASP's r²SCAN+rVV10 gave the saddles' heights over their two ends within 0.008 eV of this program's on average (1.0% of their mean size), and 0.04 eV at worst."], "search": "The learned potential PET-MAD relaxed 66 starts, and then 32 changes to the lowest. Another learned potential relaxed the lowest again. DFT relaxed 4 of the proposed structures.", "reaction": "CH3OH(g) → CH3OH*", "its_energy_eV": {"covered": {"rev-vdW-DF2": -0.94, "r²SCAN+rVV10": -1.08, "optB88-vdW": -0.99, "RPBE": -0.3, "range": "0.78 eV, 94% of their mean size (0.14 eV without RPBE)", "signs": "agree"}, "clean": {"rev-vdW-DF2": -1.02, "r²SCAN+rVV10": -1.19, "optB88-vdW": -1.04, "RPBE": -0.41}}, "rise_from_the_clean_face_eV": {"rev-vdW-DF2": 0.08, "r²SCAN+rVV10": 0.12, "optB88-vdW": 0.05, "RPBE": 0.11, "range": "0.07 eV, of values near zero (0.07 eV without RPBE)", "signs": "agree"}, "in_rev-vdW-DF2": {"bonded": "O to 1 Ru", "bonded_on_the_clean_face": "O to 1 Ru", "bonds_to_the_slab_Å": {"O5–Ru(s)": [2.25]}, "own_bonds_Å": {"C1–H2": 1.1, "C1–H3": 1.1, "C1–H4": 1.1, "C1–O5": 1.45, "O5–H6": 1.0}, "bader_charge_e": -0.02, "bader_charges_e": {"C1": 0.44, "H2": 0.02, "H3": 0.02, "H4": 0.03, "O5": -1.08, "H6": 0.54}, "work_function_eV": {"the_layer_alone": 4.07, "with_it": 3.91}, "wavenumbers_cm-1": "70 81 148 154 186 251 599 953 1058 1126 1304 1403 1429 1443 2919 2996 3045 3163", "to_the_nearest_spectators_Å": ["O5–H(l) 2.73"], "structure_Å": "C1 0.00 0.00 2.47; H2 -0.87 0.04 3.13; H3 0.92 0.08 3.05; H4 -0.01 -0.94 1.89; O5 -0.02 1.14 1.58; H6 -0.84 1.09 1.01; Ru(s) 1.43 1.44 -0.11; H(l) 0.44 3.30 3.19"}, "notes": ["Some of the clean face's values are from a cell of another width."], "run_times": ["a search for a fragment's layers with the learned potential PET-MAD (220 atoms): 4,286 s on 16 vCPUs (AMD EPYC).", "anneals by molecular dynamics, and relaxations with a learned potential, and not DFT (124 atoms): 98 s on one shared H100.", "relaxations with a learned potential, and not DFT, 2 runs (124 to 130 atoms): 2 to 3 s each on one shared H100.", "rev-vdW-DF2 relaxation of a slab in our DFT code, 10 runs (124 to 130 atoms): 366 to 1,613 s each on 16 vCPUs (AMD EPYC, Intel Xeon).", "rev-vdW-DF2 single point on a slab in our DFT code, with a search for lower electronic states, 3 runs (124 to 130 atoms): 75 to 1,983 s each on 16 vCPUs (AMD EPYC, Intel Xeon).", "a search for a fragment's poses with the learned potential PET-MAD (106 atoms): 294 s on 16 vCPUs (Intel Xeon).", "a search for a fragment's poses among spectators with the learned potential PET-MAD (130 atoms): 549 s on 16 vCPUs (Intel Xeon).", "r²SCAN+rVV10 single point on a slab in our DFT code, with a search for lower electronic states, 2 runs (124 to 130 atoms): 368 to 414 s each on 16 vCPUs (AMD EPYC).", "optB88-vdW single point on a slab in our DFT code, with a search for lower electronic states, 2 runs (124 to 130 atoms): 65 to 78 s each on 16 vCPUs (AMD EPYC).", "RPBE single point on a slab in our DFT code, with a search for lower electronic states, 2 runs (124 to 130 atoms): 77 to 129 s each on 16 vCPUs (Intel Xeon).", "rev-vdW-DF2 force constants of an adsorbate by finite differences in our DFT code (130 atoms): 1,979 s on 16 vCPUs (Intel Xeon)."]}